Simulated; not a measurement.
{"formula": "Mg3Zn4Al2", "space_group": "C2/m", "property": "orbital make-up of the electronic states", "method": {"name": "r²SCAN, with Löwdin's projections of the states", "program": "our DFT code", "known_error": "In our tests on 61 crystals, our DFT code and VASP agreed within 0.05 eV on a centre and 1 point on a share nine times in ten, but another choice of orbitals often changes a share by 10 to 60% of itself, and typically moves a centre by 0.1 eV, or by 0.3 for an early metal's d and 0.7 for a metal's p."}, "notes": ["Our DFT code projects the states on free atoms' orbitals, made orthogonal by Löwdin's method, and our own script averages over energy, so counts and shares are approximate.", "A shell's centre is the mean energy of the middle 80% of its filled states, over all its element's atoms, and its marks are the means around their 10% and 90% points. Its count includes its share of the bonds, so a formally empty shell has one too.", "In our tests against measurement (in arXiv:1505.05245 and arXiv:2007.11150), r²SCAN put the d states of Zn and Cd 1.6 to 3.2 eV too high.", "Energies are from the Fermi level, and states are counted down to −17 eV. A shell may have gaps between its marks, so its centre is a mean and needn't be a level. Weight in a distant band can pull a mark far out, and the centre too.", "Densities of states are of both spins, and are converged to about 5%, except beside narrow peaks and in dips. Those at the Fermi level are averaged over about 0.1 eV, so beside a steep edge they take in its tail."], "caution": "Some of these results are doubtful; see the notes after them.", "values": {"filled_shells": {"Zn 3d": {"electrons_per_atom": 10.0, "centre_eV": -7.8, "lower_mark_eV": -8.1, "upper_mark_eV": -7.4}, "Al 3p": {"electrons_per_atom": 3.6, "centre_eV": -3.18, "lower_mark_eV": -7.1, "upper_mark_eV": -0.7}}, "states_at_the_fermi_level_per_eV_per_atom": 0.33, "mean_states_per_eV_per_atom_in_ranges_from_the_fermi_level": {"−1.5 to 0 eV": 0.3, "−0.3 to 0 eV": 0.31, "0 to 0.3 eV": 0.33, "0 to 1.5 eV": 0.32}, "shares_at_the_fermi_level_percent": {"Al 3p": 34, "Zn 3d": 1, "the rest": 65}, "states_at_the_fermi_level_per_eV_per_atom_of_its_element": {"Zn 3d": 0.01, "Al 3p": 0.5}}, "structure": {"cell": {"a": 9.787, "b": 4.363, "c": 8.276, "beta": 118.13}, "sites": [["Mg", "2a", 0, 0, 0], ["Mg", "4i", 0.3365, 0, 0.3264], ["Zn", "4i", 0.0767, 0, 0.4127], ["Zn", "4i", 0.298, 0, 0.9674], ["Al", "4i", 0.388, 0, 0.7234]], "relaxed_in": "r²SCAN", "starting_structure": "a calculated one from the Alexandria database"}, "ground_state": {"method": "r²SCAN", "program": "our DFT code", "energy_above_hull_meV_per_atom": 69, "magnetic_order": "none"}, "notes_on_the_results": {"notes": ["Within 1.5 eV of the Fermi level the density of states, per eV and atom and averaged over about 0.1 eV, is highest (0.34) at +1.30 eV. Within 1.5 eV of the Fermi level it is lowest (0.29) at −0.70 eV.", "The rest of the states lies in shells that aren't named, such as most elements' outer s, or in no orbital, as between the atoms. At the Fermi level it is so large that the named shells are a poor description. Most metals' empty p shells aren't projected on, so their neighbours' counts and shares take in part of that weight."]}, "run_times": {"this_property": ["Our DFT code, r²SCAN single point with density of states (9 atoms, 9×9×9 k-mesh, 17×17×17 k-mesh for the density of states): 49 s on 16 vCPUs (AMD EPYC)."]}}